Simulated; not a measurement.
{"property": "capture of carriers at a defect's level", "host": "silicon", "formula": "Si", "space_group": "Fd-3m", "defect": "N on a site of Si next to an interstitial O", "symbol": "N_Si–O_i", "level": "(0/-1)", "series": ["Capture at the levels of N_Si–O_i in silicon", "Capture at the (0/-1) level of N_Si in silicon, alone and with a neighbouring defect", "Capture at the (0/-1) level of O_i in silicon, alone and with a neighbouring defect"], "method": "Every value is calculated by DFT, and not measured, in our plane-wave PAW DFT code. Each is under its method's name: the screened hybrid HSE06; DD-r²SCAN, which is r²SCAN with a share of 1/ε∞ = 0.089 of unscreened exact exchange; the middle-range hybrid HISS; or plain r²SCAN, whose gap is too narrow. The cell has 216 sites, on r²SCAN's lattice, with a shifted 2×2×2 k-mesh and smooth cutoffs centred on 510 eV (HSE06 and HISS) and 540 eV (DD-r²SCAN and r²SCAN). Each charge's start came from a search of many sites, shapes and spins in r²SCAN and HSE06, on an earlier build. HSE06 relaxed those starts. To find two states that a downhill path joins, one charge's structure is then given the other charge and relaxed. Each method relaxed both states at those spins, and followed each along the line through the minima, with closed shells kept unpolarised. Lower electronic states were searched for at both minima's structures, and not at the other points. The points take a looser SCF tolerance than the default, which moved a test's energy by under 0.2 meV. Where the carrier leaves its orbital on the defect, the difference of the two curves is extended as a straight line. Levels have Kumagai and Oba's correction (Phys. Rev. B 89, 195205), and count from that method's own band edges. Cross-sections follow Alkauskas, Yan and Van de Walle (Phys. Rev. B 90, 075202), on each method's anharmonic curves. All take HSE06's electron–phonon coupling with the bands within 26 meV of the edge, uncorrected for the cell's charge, and a point charge's Sommerfeld factor at HSE06's harmonic mean mass. That analysis is by our own code. There is no spin–orbit coupling, dispersion term, vibrational entropy or narrowing of the gap by vibrations.", "lab_check": {"result": "This kind missed most of the marks that were set before it was compared with measurements. Only its levels passed. The figures are HSE06's, mostly for Si, Ge and GaN, and no gate oxide or silicon nitride was checked.", "levels": "Passed in HSE06 and DD-r²SCAN, and missed in the other two. 55 of 57 were found, and missed by 0.13 eV on average (10% of the gap), and by up to 0.67. DD-r²SCAN's missed by 0.13, HISS's by 0.18 and r²SCAN's by 0.28. Differences within a host missed by 0.14 eV, which is 90% of their mean size, though those over 0.2 eV had the right sign in 93% of pairs. The only three in oxides (Ga₂O₃ and ZnO) were all about 0.4 eV too shallow (34 to 71% of their depth). HSE06's gaps of GaN and AlN are 8% too narrow, and the other hybrids' 5 to 16% too wide. Oxides' gaps may be further off.", "relaxation_energies": "Missed. 20 were too large by 0.17 eV on average (53% of the measured mean), as an offset and not a factor, and the other hybrids' were larger still. In GaN about 0.07 eV of that comes from how the measured ones are defined. Changes within a host were good to 28%, and those over 0.1 eV had the right sign in 96% of pairs. Ten phonon energies were 37% too low, largely as they leave out the ions beyond the cell.", "light": "Missed. All 16 energies were too low, by 0.45 eV on average (17%; DD-r²SCAN's missed by 12% and HISS's by 11%) and by up to 1.3 in ZnO, though changes over 0.2 eV within a host all had the right sign. Ten widths in GaN were within 11% on average, but their order was unreliable.", "cross_sections": "Missed badly. 30 of 44 got a value. The 16 that release under three times their relaxation energy were off by a median factor of 10, and by up to 10⁵. The other 14 were off by a median factor of about 6,000, and by up to 10¹⁰ or more, nearly all too low, as were all 7 at attractive centres.", "barriers": "Missed. The cross-sections' own had a value for only 11, which missed by 0.02 eV on average, or as much as their size. Of the 16 classical barriers on the curves, 8 were under 0.1 eV, and the rest were 0.12 to 2.3 eV. So a high barrier or a small cross-section here doesn't show that the real capture is slow."}, "known_error": "A random sample, of 69 levels of 25 defects, was repeated in HSE06 in a cell about twice as large, at one k-point. In gaps over 2 eV the levels moved by 0.3% of the gap on average, the relaxation energies by 1.5% of their mean and the barriers by 5% of theirs. In narrower gaps those were 1.3%, 7% and 27%, the last mostly in a few cases. Cross-sections typically moved under twofold, but at worst by over 10⁵ (in Ge). By the later, fuller set of those repeats, about one in nine distances between the minima, and one in seven Huang–Rhys factors, moved by 10% or more. Searching 26 crossings in all coordinates changed their barriers by about 20% of their mean, and lowered 5 by over 0.1 eV. In a small cell, VASP's HSE06 repeated 172 sums of the two relaxation energies to 0.3% of their mean in the wider gaps, and to 0.5% in the narrower. In one more it ended in another electronic state, and was 55% higher. A barrier that rests on an extended curve is rough. Searching 61 defects again, with three times the random moves, found a lower state at 7 of their 183 stable charges (4%).", "definitions": "Q is the mass-weighted distance along the straight line from the higher charge's minimum (x = 0) to the lower's (x = 1). A charge's relaxation energy is its energy at the other's structure above its own minimum. Its phonon energy is from the cell's curvature along Q about that minimum, and its Huang–Rhys factor counts the phonons in its relaxation. A barrier on the curves is the least classical energy at which the two states meet, with the carrier at its band's edge. Tunnelling or a crossing off the line can make a real activation energy far lower, and a repulsive centre's field adds to it. Marcus's is (released − λ)²/4λ, for the mean relaxation energy λ, where the two are within twofold. A capture is inverted if it releases more than the final charge's relaxation energy. Light's energies are vertical ones, between the level and that band's edge. They're given where they lie in the gap and both charges keep the carrier on the defect, and don't show that it glows. A width is at half height, for a Gaussian. It takes one vibration along the line for all those in the cell, and so is narrower than they would give wherever soft and stiff ones both take part. A cross-section is for direct capture by many phonons alone, into one final structure, and is the coefficient over √(3kT/m), with the density-of-states mass. It leaves out capture through excited or hydrogen-like states, other vibrations, Auger capture and light, so a real one can be far larger. The carrier is taken to be in its band, though many oxides trap holes by themselves. A host's atom between the sites, with an empty site beside it, has sometimes just swung aside by about 1 Å, with its bonds whole. A small v is a vacancy.", "band_gap_eV": {"HSE06": 1.14, "DD-r²SCAN": 1.15, "HISS": 1.42, "r²SCAN": 0.77}, "level_above_valence_band_eV": {"HSE06": 0.97, "DD-r²SCAN": 0.97, "HISS": 1.27, "r²SCAN": 0.73}, "distance_between_the_minima_u½Å": {"HSE06": 2.18, "DD-r²SCAN": 2.03, "HISS": 2.04, "r²SCAN": 1.94}, "longest_move_of_an_atom_Å": {"HSE06": 0.29, "DD-r²SCAN": 0.27, "HISS": 0.28, "r²SCAN": 0.25}, "states": [{"charge": 0, "net_spin_μB": 1, "structure_in_HSE06": "One O lies between the sites, with 2 Si at 1.61 to 1.64 Å. One N lies 0.68 Å from a 4-fold site of Si, with 3 Si at 1.79 to 1.85 Å. Those two atoms are 2.66 Å apart. Of the host's other atoms, these have drawn apart: Si–Si from 2.36 to 3.16 Å.", "relaxation_energy_eV": {"HSE06": 0.29, "DD-r²SCAN": 0.27, "HISS": 0.3, "r²SCAN": 0.23}, "phonon_energy_meV": {"HSE06": 22, "DD-r²SCAN": 23, "HISS": 24, "r²SCAN": 22}, "Huang_Rhys_factor": {"HSE06": 13.0, "DD-r²SCAN": 12.0, "HISS": 13.0, "r²SCAN": 10.0}}, {"charge": -1, "net_spin_μB": 0, "structure_in_HSE06": "One O lies between the sites, with 2 Si at 1.61 to 1.64 Å. One N lies 0.86 Å from a 4-fold site of Si, with 3 Si at 1.77 to 1.83 Å. Those two atoms are 2.68 Å apart. Of the host's other atoms, these have drawn apart: Si–Si from 2.36 to 3.16 Å.", "relaxation_energy_eV": {"HSE06": 0.2, "DD-r²SCAN": 0.18, "HISS": 0.21, "r²SCAN": 0.14}, "phonon_energy_meV": {"HSE06": 21, "DD-r²SCAN": 21, "HISS": 22, "r²SCAN": 20}, "Huang_Rhys_factor": {"HSE06": 9.8, "DD-r²SCAN": 8.6, "HISS": 9.5, "r²SCAN": 7.3}}], "electron_capture": {"reaction": "N_Si–O_i(0) + e⁻ → N_Si–O_i(-1)", "centre": "neutral", "energy_released_eV": {"HSE06": 0.17, "DD-r²SCAN": 0.18, "HISS": 0.15, "r²SCAN": 0.05}, "barrier_on_the_curves_eV": {"HSE06": 0.0, "DD-r²SCAN": 0.0, "HISS": 0.01, "r²SCAN": 0.02}, "Marcus's_barrier_eV": {"HSE06": 0.01, "DD-r²SCAN": 0.0, "HISS": 0.01, "r²SCAN": 0.03}, "absorbed_light_that_frees_the_carrier_eV": {"HSE06": 0.47, "DD-r²SCAN": 0.44, "HISS": 0.46, "r²SCAN": 0.28}, "direct_multiphonon_cross_section_at_300_K_cm²": {"HSE06": 3.2e-14, "DD-r²SCAN": 3.8e-14, "HISS": 2e-14, "r²SCAN": 6.1e-15}, "its_range_among_the_hybrids_in_decades": 0.3, "in_HSE06": {"coupling_eV_per_u½Å": 0.03, "coupling_taken_at": "N_Si–O_i(-1)", "Sommerfeld_factor_at_300_K": 1.0, "coefficient_at_300_K_cm³_per_s": 6.7e-07, "cross_section_cm²": {"150 K": 5.8e-14, "450 K": 2.2e-14}, "its_activation_energy_near_300_K_eV": -0.02}}, "hole_capture": {"reaction": "N_Si–O_i(-1) + h⁺ → N_Si–O_i(0)", "centre": "attractive", "energy_released_eV": {"HSE06": 0.97, "DD-r²SCAN": 0.97, "HISS": 1.27, "r²SCAN": 0.73}, "barrier_rests_on_an_extended_curve_in": "HSE06, DD-r²SCAN, HISS and r²SCAN", "barrier_on_the_curves_eV": {"HSE06": 0.36, "DD-r²SCAN": 0.41, "HISS": 0.71, "r²SCAN": 0.24}, "Marcus's_barrier_eV": {"HSE06": 0.52, "DD-r²SCAN": 0.63, "HISS": 0.98, "r²SCAN": 0.39}, "emitted_light_eV": {"HSE06": 0.67, "DD-r²SCAN": 0.71, "HISS": 0.96, "r²SCAN": 0.5}, "its_width_at_0_K_eV": {"HSE06": 0.2, "DD-r²SCAN": 0.2, "HISS": 0.22, "r²SCAN": 0.18}, "doubts_on_the_cross_section": "In HSE06 the capture releases over three times its relaxation energy, where one vibration gives far too little, and other routes usually take over. An attractive centre often captures much faster through its hydrogen-like states.", "direct_multiphonon_cross_section_at_300_K_cm²": {"HSE06": 1.8e-18, "DD-r²SCAN": 4.6e-19, "HISS": 5.5e-22, "r²SCAN": 5.4e-17}, "its_range_among_the_hybrids_in_decades": 3.5, "in_HSE06": {"coupling_eV_per_u½Å": 0.012, "coupling_taken_at": "N_Si–O_i(0)", "Sommerfeld_factor_at_300_K": 6.9, "coefficient_at_300_K_cm³_per_s": 2.7e-11, "cross_section_cm²": {"150 K": 2.6e-20, "450 K": 2e-17}, "its_activation_energy_near_300_K_eV": 0.16}}, "agreement_between_methods": {"the_level_lies": {"in the gap's upper half": "HSE06, DD-r²SCAN, HISS and r²SCAN"}, "the_lower_barrier_on_the_curves_is": {"the electron's": "HSE06, DD-r²SCAN, HISS and r²SCAN"}, "the_electron's_capture_is": {"not inverted": "HSE06, DD-r²SCAN, HISS and r²SCAN"}, "the_hole's_capture_is": {"inverted": "HSE06, DD-r²SCAN, HISS and r²SCAN"}, "range_of_λ_among_the_hybrids_as_percent_of_its_mean": 15}, "atoms_in_HSE06": {"orbital_that_takes_the_carrier": "By Löwdin's projections at x = 0.5 and one k-point, which can make like atoms differ, it has 53% on Si7 (mostly p), and 11% on the half of the atoms that is furthest from the defect.", "bonds_and_near_distances_that_change_most_Å_from_0_to_-1": ["Si8–Si1 2.355 → 2.338", "Si1–N1 1.791 → 1.775", "Si11–Si9 2.351 → 2.334", "Si4–N1 1.848 → 1.832", "Si10–Si7 2.324 → 2.339", "Si3–N1 1.808 → 1.794"], "columns": "atom | place at x = 0, in Å from the defect's middle | move to x = 1, in Å | moments at x = 0 and 1, in μB", "nearest_atoms": ["N1 | -0.10 1.09 -0.76 | -0.12 0.10 0.11 | 0.05 0.00", "O1 | 0.10 -1.09 0.76 | -0.03 0.06 0.07 | 0.01 0.00", "Si1 | -1.04 -0.21 0.04 | -0.04 0.02 0.04 | 0.01 0.00", "Si2 | 0.57 -2.23 1.84 | 0.00 0.01 -0.01 | 0.00 0.00", "Si3 | -0.95 1.95 -2.10 | -0.02 0.01 0.02 | 0.01 0.00", "Si4 | 1.30 1.84 0.18 | -0.01 -0.02 -0.01 | 0.02 0.00", "Si5 | 1.78 -0.78 3.20 | 0.01 0.00 0.00 | 0.00 0.00", "Si6 | 1.79 -3.59 0.39 | 0.01 0.04 -0.04 | 0.00 0.00", "Si7 | 1.80 -0.88 -2.44 | -0.14 0.20 0.16 | 0.49 0.00", "Si8 | -2.44 0.71 1.70 | -0.04 0.01 0.02 | 0.00 0.00", "Si9 | 3.07 0.58 -3.74 | -0.02 -0.08 0.02 | 0.05 0.00", "Si10 | 0.34 -2.14 -3.75 | 0.09 0.06 0.05 | 0.05 0.00", "Si11 | 4.43 -0.77 -5.10 | 0.01 0.00 -0.01 | 0.04 0.00"]}, "curves_in_HSE06": {"columns": "x | Q in u½Å | the cell's energy in eV above its own minimum, of N_Si–O_i(0) | of N_Si–O_i(-1). Brackets mark a point that the curve leaves out, as one charge's electrons are changing their state there or before it, and a dash one that wasn't obtained.", "points": ["-3.15 | -6.87 | 2.648 | –", "-2.36 | -5.15 | 1.431 | (1.733)", "-1.49 | -3.25 | 0.577 | (0.964)", "-0.69 | -1.51 | 0.133 | 0.502", "0.00 | 0.00 | 0.000 | 0.204", "0.25 | 0.55 | 0.018 | 0.121", "0.50 | 1.09 | 0.073 | 0.057", "0.75 | 1.64 | 0.165 | 0.015", "1.00 | 2.18 | 0.294 | 0.000", "1.78 | 3.88 | 0.931 | 0.166", "2.46 | 5.36 | (1.592) | 0.622", "3.14 | 6.85 | – | 1.405", "3.87 | 8.44 | – | 2.583"]}, "host_crystal": {"primitive_cell_Å": ["0.0000 2.7221 -2.7221", "-2.7221 -2.7221 0.0000", "0.0000 2.7221 2.7221"], "supercell_matrix": [[-3, -6, -3], [-3, 0, 3], [-3, 0, -3]], "nearest_image_Å": 16.3, "means_over_directions_in_HSE06": {"optical_permittivity": 11.22, "static_permittivity": 11.2}, "masses_of_one_band_and_valley_in_HSE06": {"electron": {"density_of_states": 0.32, "harmonic_mean": 0.26}, "hole": {"density_of_states": 0.57, "harmonic_mean": 0.22}}}, "run_times": ["HSE06 relaxation and search for lower electronic states in our DFT code, 3 runs (217 atoms): 61 to 68 s each on one H100.", "HSE06 in our DFT code: both charges' relaxations, the points of both curves, and the searches for lower electronic states (217 atoms): 520 s on one H100.", "HSE06 relaxation of the perfect supercell, and band edges in the primitive cell, in our DFT code (216 atoms): 22 s on one H200.", "HSE06 electron–phonon couplings with the band edges in our DFT code (217 atoms): 605 s on one H100.", "DD-r²SCAN in our DFT code: both charges' relaxations, the points of both curves, and the searches for lower electronic states (217 atoms): 811 s on one H100.", "DD-r²SCAN relaxation of the perfect supercell, and band edges in the primitive cell, in our DFT code (216 atoms): 25 s on one H200.", "HISS in our DFT code: both charges' relaxations, the points of both curves, and the searches for lower electronic states (217 atoms): 583 s on one H100.", "HISS relaxation of the perfect supercell, and band edges in the primitive cell, in our DFT code (216 atoms): 36 s on one H200.", "r²SCAN in our DFT code: both charges' relaxations, the points of both curves, and the searches for lower electronic states (217 atoms): 2,554 s on 32 vCPUs (AMD EPYC).", "r²SCAN relaxation of the perfect supercell, and band edges in the primitive cell, in our DFT code (216 atoms): 52 s on 32 vCPUs (AMD EPYC)."]}